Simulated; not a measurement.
{"formula": "MnTa4C2S4", "space_group": "P2/m", "property": "magnetic ground state among collinear orders", "method": {"name": "r²SCAN", "program": "dft", "known_error": "On metals of V to Ni other than oxides and halides in our tests, it told rightly whether a magnet has a net moment or is an antiferromagnet in 82 of 96, made strong magnets' net moments 14% too large on average, and gave moments to 13 of 22 that have no magnetic order. Its competing phases and elements may have used any of our builds. Put on one zero, their energies agreed within 0.13 meV per atom in nine of ten, but about one magnetic run in fifty ended in another state."}, "notes": ["The moments are spins alone, and a site's is that within a sphere whose radius is about 0.4 of its atom's shortest bond.", "The values with spin–orbit coupling rest on a further run, with no atom moved and the spins started along c. All the others leave it out.", "Plain r²SCAN's moments in the antiferromagnetic metals that we tested were about right where the measured ones are large, but 1 to 2 μB too high where those are about 2 μB or less. Plain r²SCAN also gives moments, small or large, to many metals that have no magnetic order."], "caution": "Some of these results are doubtful; see the notes after them.", "values": {"magnetic_order": "antiferromagnetic", "kind_of_order_is_decided_in_this_method": true, "net_moment_μB_per_formula_unit": 0.0, "site_moments_μB": {"Mn": [4.15, -4.15]}, "with_spin_orbit": {"sizes_of_spin_moments_μB": {"Mn": 4.15}}, "without_it_on_the_same_k_points": {"sizes_of_spin_moments_μB": {"Mn": 4.15}}, "list_of_orders": [{"order": "the ground state's order (spins opposed in all of the Mn–Mn pairs at 3.34 Å, none at 5.77 Å and none at 8.96 Å)", "energy_meV_per_magnetic_atom": -22}, {"order": "spins opposed in all of the Mn–Mn pairs at 3.34 Å, all at 5.77 Å and all at 8.96 Å", "energy_meV_per_magnetic_atom": -21}, {"order": "spins opposed in all of the Mn–Mn pairs at 3.34 Å, none at 5.77 Å and all at 8.96 Å", "energy_meV_per_magnetic_atom": -19.5}, {"order": "spins opposed in all of the Mn–Mn pairs at 3.34 Å, all at 5.77 Å and none at 8.96 Å", "energy_meV_per_magnetic_atom": -16.7}, {"order": "parallel spins", "energy_meV_per_magnetic_atom": 0}]}, "structure": {"cell": {"a": 5.766, "b": 3.34, "c": 8.961, "beta": 101.84}, "sites": [["Mn", "1a", 0, 0, 0], ["Ta", "2m", 0.1201, 0, 0.3739], ["Ta", "2n", 0.3678, 0.5, 0.6267], ["C", "1f", 0, 0.5, 0.5], ["C", "1g", 0.5, 0, 0.5], ["S", "2m", 0.2714, 0, 0.8158], ["S", "2n", 0.2342, 0.5, 0.1833]], "relaxed_in": "r²SCAN", "starting_structure": "a calculated one, made by putting other elements into a structure from the Materials Project or the Crystallography Open Database and relaxing it with the learned potential PET-OMat"}, "ground_state": {"method": "r²SCAN", "program": "dft", "energy_above_hull_meV_per_atom": 23}, "notes_on_the_results": {"notes": ["By their coarse meshes of k-points, the list's energies can be several meV off.", "Spins are opposed in all of the Mn–Mn pairs at 3.34 Å. The spins form alternating (010) layers, 3.3 Å apart.", "This is the lowest state found from ten collinear starts. The list's distances and energies, per Mn, are from rougher runs with fewer k-points, on the structure relaxed from parallel spins. With the two compared states relaxed and with the full k-points, this state lies 18.7 meV per Mn below parallel spins. The list leaves out further states, from −6.1 up."]}}